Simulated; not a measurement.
{"step": "CCCHCC* → CCCCC* + H*", "covered_by": "I*, 3 in the cell, or 3.3 a nm²", "face": "CoAl(110)", "about": "Part of a network of reactions for the thermal atomic layer deposition of CoAl on itself. The slab was cut from the crystal at rev-vdW-DF2's lattice (a = 2.839 Å), and is 6.2 Å thick, with its lowest 50% of atoms held and Al and Co outermost. It's the face that NiAl and RhAl have lowest in rev-vdW-DF2, and its surface energy is 5% above that of CoAl's own lowest, (210), at the middle of the film's range of chemical potentials. In rev-vdW-DF2's tests of this slab with Cl, CO and an adatom, a finer k-mesh than the energies' moved an energy of adsorption by up to 0.02 eV (0.8%), a wider cell (where the site was the same) by 0.006 eV (0.3%), and more held layers by 0.04 eV (1.9%), where the percentages are of those energies' mean size. The clean slab has no moment in rev-vdW-DF2, but r²SCAN+rVV10 has a magnetic state that is 41 meV an atom lower, which isn't used.", "method": "Plane-wave PAW DFT in our DFT code. rev-vdW-DF2 made the structures and vibrations, from starts that learned potentials proposed, and r²SCAN+rVV10, optB88-vdW and RPBE are single points on those structures. optB88-vdW is close kin to rev-vdW-DF2, so their agreement shows little. RPBE has no dispersion, so it binds large fragments too weakly, to the slab and to each other. A star marks what is adsorbed. Energies are electronic, with no zero-point energy unless they say so. PET-MAD ran with D3 dispersion. The slab is Al32Co32, with its lowest 32 atoms held, in a cell of 0.91 nm² by 22.5 Å, with a dipole correction. Its k-mesh is 2×2 shifted for structures and 3×3 shifted for energies, which are extrapolated from a Gaussian smearing of 0.2 eV. Each energy had a search for lower electronic states. rev-vdW-DF2's also tested for a magnet, and the other methods have spin only where it found one. In a bond or a structure the slab's atoms are marked (s) and the layer's (l), and z is from the slab's highest atom under the layer alone. Atoms count as bonded within 1.22 times the sum of their covalent radii plus 0.1 Å, and hollows of different stacking aren't told apart. Wavenumbers are with the slab held still, so by the reduced mass the stretch of a bond to one of its atoms is too low, by up to about half where that atom is much the lighter. The layer is held still too, so the stretch of a heavy atom's bond to one of its light atoms can be several times too low. The layer's copies are spectators, and whatever the equation names is added to them. Every structure has that same count, which stay whole on the slab but are arranged anew, and its energy is taken against the layer alone, as its own search arranged it, which needn't be the lowest way. What is added can squeeze the spectators into the rest of a small cell, which can cost more than on a wide face at this coverage. Only a metal atom that is added, bare or in a complex, may bond to spectators, and not if one of its ligands is their like. Any other bond to one counts as another species, and so as another step. Whether such a layer would form, or last at a process's temperature, isn't tested here. Each reactant and product is at its lowest found, in a cell of its own with the whole layer.", "the_layer_alone_in_rev-vdW-DF2": {"copies_by_their_bonds": {"I to 2 Al and 2 Co": 3}}, "search": "The learned potential PET-MAD began 18 scans and 40 guesses with the bonds half made, tried tops in 112 further arrangements of the spectators, and refined the lowest. DFT tried 3 of its lowest paths, and a lower one may exist. Moves between sites, of the spectators too, are taken to be faster than the step.", "known_errors": ["Against 15 barriers of small molecules on Ru, Rh, Ir and NiAl, derived from measurements (three are those of functionals that match molecular beams, one of them RPBE), the mean absolute error was 0.41 eV (46% of the mean size) in rev-vdW-DF2, 0.50 (55%) in r²SCAN+rVV10, 0.35 (39%) in optB88-vdW and 0.16 (18%) in RPBE. On average rev-vdW-DF2 put the 7 from the gas 0.56 eV (77%) too low, the 5 splittings on the surface 0.29 eV (31%) too low and the 3 recombinations 0.28 eV (22%) too high. In rev-vdW-DF2, 29 differences between them of over 0.2 eV (0.87 on average) were 58% off, and 86% had the right sign. So rev-vdW-DF2 missed our pass mark (0.2 eV and 25%, with differences under 50% off and 85% right in sign). RPBE met it. Trends between faces are barely tested. No measured case had a halogen, a precursor or a large ligand, or was on Mo or a silicide.", "That check is of clean faces. Among spectators only two values were checked, water's binding among O on Ru and CO's barrier to burning among O on Rh (with 0.44 of a layer, against the measured 0.5), and the mean absolute error was 0.18 eV (20% of the mean size) in rev-vdW-DF2, 0.33 (37%) in r²SCAN+rVV10, 0.18 (21%) in optB88-vdW and 0.27 (30%) in RPBE. These are too few for a pass.", "A lower arrangement may exist. A fragment that is no step's reactant has seldom had such a start.", "Of 161 random states and tops on covered faces, a search twice as long from another seed found one lower by over 0.1 eV for 29 (18%), by 1.12 eV at most, and only a higher one for 25. It found one for 1 of the 2 that had none.", "In 14 random cases with no spin in the narrower cells, VASP's r²SCAN+rVV10 gave the saddles' heights over their two ends within 0.008 eV of this program's on average (1.0% of their mean size), and 0.04 eV at worst."], "outcome": "The top is a saddle that was converged on DFT's forces, with a negative curvature along its mode. DFT relaxations from its two sides gave the structures before and after it. Those could stop at 0.05 eV/Å, so either may be a shelf and no true minimum.", "top_above_the_reactants_eV": {"covered": {"rev-vdW-DF2": 2.21, "r²SCAN+rVV10": 2.3, "optB88-vdW": 2.26, "RPBE": 2.29, "range": "0.09 eV, 4% of their mean size (0.09 eV without RPBE)"}, "clean": {"rev-vdW-DF2": 1.65, "r²SCAN+rVV10": 1.73, "optB88-vdW": 1.7, "RPBE": 1.76}}, "top_above_the_products_eV": {"covered": {"rev-vdW-DF2": 1.58, "r²SCAN+rVV10": 1.8, "optB88-vdW": 1.59, "RPBE": 1.51, "range": "0.29 eV, 18% of their mean size (0.22 eV without RPBE)"}, "clean": {"rev-vdW-DF2": 1.01, "r²SCAN+rVV10": 1.01, "optB88-vdW": 1.03, "RPBE": 0.91}}, "reaction_energy_eV": {"covered": {"rev-vdW-DF2": 0.63, "r²SCAN+rVV10": 0.5, "optB88-vdW": 0.67, "RPBE": 0.78, "range": "0.28 eV, 43% of their mean size (0.17 eV without RPBE)", "signs": "agree"}, "clean": {"rev-vdW-DF2": 0.65, "r²SCAN+rVV10": 0.72, "optB88-vdW": 0.66, "RPBE": 0.85}}, "rise_of_the_top_from_the_clean_face_eV": {"rev-vdW-DF2": 1.42, "r²SCAN+rVV10": 1.6, "optB88-vdW": 1.35, "RPBE": 1.59, "range": "0.25 eV, 17% of their mean size (0.25 eV without RPBE)", "signs": "agree"}, "rates": {"about": "By transition-state theory, at kT/h over the highest in free energy of the top and the two sides, with no tunnelling, diffusion or count of equivalent paths. Where two fragments meet, a constant is per site, and is to be multiplied by both coverages. The adsorbate's atoms vibrate harmonically on a rigid slab, with imaginary modes and those under 50 cm⁻¹ raised to that, which understates the entropy of what is loosely bound. They leave out the layer's own vibrations and the entropy of its arrangements.", "°C": [200, 300, 400], "forward": {"rev-vdW-DF2_zero_point_change_to_the_top_eV": -0.2, "rev-vdW-DF2_prefactor_over_the_top_at_300_°C_per_s": "2.6e+13", "log10_rate_constant_per_s": {"rev-vdW-DF2": [-8.1, -4.3, -1.5], "r²SCAN+rVV10": [-9.1, -5.1, -2.2], "optB88-vdW": [-8.6, -4.7, -1.9], "RPBE": [-9.0, -5.0, -2.2], "range": [1.0, 0.8, 0.7], "range_without_RPBE": [1.0, 0.8, 0.7]}}, "backward": {"rev-vdW-DF2_zero_point_change_to_the_top_eV": -0.05, "rev-vdW-DF2_prefactor_over_the_top_at_300_°C_per_s": "1.2e+13", "log10_rate_constant_per_s": {"rev-vdW-DF2": [-3.3, -0.3, 1.7], "r²SCAN+rVV10": [-5.6, -2.3, 0.1], "optB88-vdW": [-3.3, -0.4, 1.6], "RPBE": [-2.5, 0.3, 2.2], "range": [3.1, 2.6, 2.1], "range_without_RPBE": [2.3, 2.0, 1.6]}}}, "in_rev-vdW-DF2": {"apart": {"CCCHCC*": "C to 1 Al and 2 Co (×2); C to 1 Al and 1 Co (×2)", "CCCCC*": "C to 1 Al and 2 Co (×2); C to 1 Al (×2); C to 2 Al and 2 Co", "H*": "H to 2 Co"}, "along_the_path": {"before": {"eV_against_the_top_on_the_structures_mesh": -2.19, "parting_C3–H4_Å": 1.1, "bonded": "C to 1 Al and 2 Co (×2); C to 1 Al and 1 Co (×2)"}, "top": {"eV_against_the_top_on_the_structures_mesh": 0.0, "parting_C3–H4_Å": 1.49, "bonded": "C to 1 Al and 2 Co (×2); C to 1 Al; C to 1 Al and 1 Co (×2); H to 1 Co"}, "after": {"eV_against_the_top_on_the_structures_mesh": -0.95, "parting_C3–H4_Å": 2.85, "bonded": "C to 1 Al and 2 Co (×2); C to 1 Al; H to 1 Al and 2 Co; C to 1 Al and 1 Co"}}, "at_the_top": {"bonds_to_the_slab_Å": {"C1–Co(s)": [1.82, 2.23], "C1–Al(s)": [2.08], "C2–Al(s)": [2.18], "C3–Co(s)": [2.35], "C3–Al(s)": [2.53], "H4–Co(s)": [1.84], "C5–Co(s)": [2.13], "C5–Al(s)": [2.48], "C6–Co(s)": [1.81, 2.23], "C6–Al(s)": [2.21]}, "own_bonds_Å": {"C1–C2": 1.3, "C2–C3": 1.38, "C3–C5": 1.37, "C5–C6": 1.3}, "bader_charge_e": -2.08, "bader_charges_e": {"C1": -0.56, "C2": -0.42, "C3": -0.05, "H4": -0.06, "C5": -0.4, "C6": -0.59}, "work_function_eV": {"the_layer_alone": 4.6, "with_it": 4.77}, "wavenumbers_cm-1": "1201i 168 195 218 247 288 308 391 395 449 525 566 764 922 1000 1269 1663 1759", "to_the_nearest_spectators_Å": ["H4–I(l) 2.98", "C2–I(l) 3.38", "C6–I(l) 4.01"], "structure_Å": "C1 0.00 0.00 1.24; C2 -0.42 1.08 1.83; C3 -1.20 2.20 1.96; H4 -2.47 2.11 1.19; C5 -0.76 3.49 1.84; C6 -0.50 4.62 1.26; Al(s) -0.96 1.06 -0.28; Co(s) 1.54 1.05 0.01; Co(s) 0.04 -1.20 -0.14; Co(s) -1.78 3.32 -0.02; Al(s) 0.78 3.43 -0.10; Co(s) -0.12 5.72 -0.13; I(l) -3.95 -0.31 2.08; I(l) 2.72 2.31 2.14; I(l) -4.29 5.38 2.34"}}, "run_times": ["a search for a fragment's layers with the learned potential PET-MAD (74 atoms): 1,195 s on 16 vCPUs (AMD EPYC).", "anneals by molecular dynamics, and relaxations with a learned potential, and not DFT (67 atoms): 94 s on one shared H100.", "relaxations with a learned potential, and not DFT (67 atoms): 1 s on one shared H100.", "rev-vdW-DF2 relaxation of a slab in our DFT code, 4 runs (67 atoms): 42 to 60 s each on 16 vCPUs (AMD EPYC).", "rev-vdW-DF2 single point on a slab in our DFT code, with a search for lower electronic states, 3 runs (67 to 73 atoms): 28 to 1,309 s each on 16 vCPUs (AMD EPYC, Intel Xeon).", "a search for a fragment's poses with the learned potential PET-MAD (70 atoms): 503 s on 16 vCPUs (AMD EPYC).", "a search for a step's saddles with the learned potential PET-MAD, 2 runs (70 to 73 atoms): 483 to 1,429 s each on 16 vCPUs (AMD EPYC, Intel Xeon).", "a search for a fragment's poses among spectators with the learned potential PET-MAD (73 atoms): 305 s on 16 vCPUs (AMD EPYC).", "rev-vdW-DF2 search for a saddle and its ends in our DFT code, with the learned potential PET-MAD choosing the steps (73 atoms): 644 s on 16 vCPUs (AMD EPYC).", "r²SCAN+rVV10 single point on a slab in our DFT code, with a search for lower electronic states, 2 runs (67 to 73 atoms): 112 to 181 s each on 16 vCPUs (AMD EPYC, Intel Xeon).", "optB88-vdW single point on a slab in our DFT code, with a search for lower electronic states, 2 runs (67 to 73 atoms): 41 to 51 s each on 16 vCPUs (AMD EPYC).", "RPBE single point on a slab in our DFT code, with a search for lower electronic states, 2 runs (67 to 73 atoms): 20 to 31 s each on 16 vCPUs (AMD EPYC).", "rev-vdW-DF2 force constants of an adsorbate by finite differences in our DFT code (73 atoms): 516 s on 16 vCPUs (AMD EPYC)."]}